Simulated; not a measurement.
{"formula": "Ba6SnNb4O18", "space_group": "R-3m", "property": "Mössbauer parameters", "of": {"nucleus": "119Sn"}, "method": {"name": "r²SCAN", "program": "dft", "known_error": "In our tests its isomer shifts missed 27 measured ones by 0.12 mm/s on average, and its splittings were typically a quarter off, and too large for tin(II)."}, "notes": ["The parameters are for atoms at rest. Velocities are for the γ ray of 23.87 keV. The splitting has the sign of eQVzz, for the excited level's tabulated quadrupole moment Q of −132 mb (Stone, IAEA, INDC(NDS)-0833, 2021).", "The isomer shift is against CaSnO₃ or SnO₂, from the density at the nucleus by a straight line that is fitted to the measured shifts of 27 sites. How well it ranks similar crystals hasn't been tested.", "Spin–orbit coupling is left out, which can move the gradients at and beside Sn. In our tests it moved some heavy elements' by next to nothing, and Bi's in Bi₂Se₃ by over half.", "The remaining notes are on the crystal's structure and ground state.", "In a wide-gap oxide of Ti, V, Nb, Ta, Mo or W, the gap in r²SCAN is typically 0 to 15% below the measured edge of absorption, by our tests."], "structure": {"cell": {"a": 5.816, "c": 42.607}, "sites": [["Ba", "6c", 0, 0, 0.086], ["Ba", "6c", 0, 0, 0.1864], ["Ba", "6c", 0, 0, 0.3614], ["Sn", "3a", 0, 0, 0], ["Nb", "6c", 0, 0, 0.2762], ["Nb", "6c", 0, 0, 0.4492], ["O", "18h", 0.1635, 0.8365, 0.6944], ["O", "18h", 0.1636, 0.8364, 0.2521], ["O", "18h", 0.1634, 0.8366, 0.5313]], "relaxed_in": "r²SCAN", "starting_structure": "a calculated one from the Materials Cloud three-dimensional crystals database, as copied in the data set Massive Atomic Diversity"}, "values": {"sites": {"Sn": {"isomer_shift_mm_per_s": 0.07, "quadrupole_splitting_mm_per_s": -0.07, "Vzz_1e21_V_per_m2": 0.84, "asymmetry": 0, "Vzz_axis": "along c"}}}, "ground_state": {"method": "r²SCAN", "program": "dft", "energy_above_hull_meV_per_atom": 0, "magnetic_order": "none"}, "notes_on_the_results": {"notes": ["By Löwdin's projections, Sn's valence shell holds 0.77 s and 1.51 p electrons, of which the p orbital along the axis of Vzz holds 0.50 electrons, and the two across it 0.50 each on average. These counts move charge from anions to cations, so they compare only between sites with like neighbours, and to about 0.03 electron. In our tests an imbalance of under 0.2 electron followed the gradient poorly. In a few test crystals an s electron was worth about +3.6 mm/s of shift, and a p electron −0.4."]}, "run_times": {"this_property": ["r²SCAN single point with electric field gradients (29 atoms, 100 k-points): 7 s on 16 vCPUs (AMD EPYC).", "r²SCAN single point (29 atoms, 100 k-points): 10 s on 16 vCPUs (AMD EPYC).", "Together these used 4.5 vCPU-minutes."]}}